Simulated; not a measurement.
{"formula": "W2MoSe6", "space_group": "P-6m2", "property": "point defect", "of": {"defect": "W vacancy"}, "method": {"name": "r²SCAN+rVV10 supercell at one k-point, searched from several starting structures in PBEsol, corrected for its size, and set against HSE06's band edges", "program": "VASP 6.6.1, with our DFT code for the band edges and the permittivity, and pydefect 0.10.1 for the correction"}, "notes": ["Charges from +2 to −4 were calculated, in a supercell of 81 atoms whose images lie 9.9 Å apart. There, at one mean-value k-point, away from Γ, VASP relaxed 44 defect structures with PBEsol, and then, with r²SCAN+rVV10, the best at each charge that the defect held. A relaxation stops, often at its first step in the second functional, once it is predicted to gain under 4 meV more in the first or 8 meV in the second, and that gain is counted. One that runs out of steps may have up to 50 meV left. The size correction (after Kumagai and Oba) uses a static permittivity of 5.6 to 14.7 by axis.", "The remaining notes are on the crystal's structure and ground state.", "The gap in r²SCAN+rVV10 is typically 20 to 30% too narrow, by our tests."], "caution": "Some of these results are doubtful; see the notes after them.", "structure": {"cell": {"a": 3.301, "c": 20.302}, "sites": [["W", "2g", 0, 0, 0.3232], ["Mo", "1c", "1/3", "2/3", 0], ["Se", "2g", 0, 0, 0.0817], ["Se", "2h", "1/3", "2/3", 0.2412], ["Se", "2h", "1/3", "2/3", 0.4052]], "relaxed_in": "r²SCAN+rVV10", "starting_structure": "a calculated one from the Alexandria database"}, "values": {"host_band_gap_eV": 1.53, "stable_charges": null, "transition_levels": [{"charges": "0/-1", "above_valence_band_eV": 0.65, "below_conduction_band_eV": 0.88}, {"charges": "-1/-2", "above_valence_band_eV": 0.95, "below_conduction_band_eV": 0.58}, {"charges": "-2/-3", "above_valence_band_eV": null, "below_conduction_band_eV": null}, {"charges": "-3/-4", "above_valence_band_eV": null, "below_conduction_band_eV": null}], "formation_energy_with_fermi_level_at_valence_band_top_eV": {"+1": 3.49, "0": 3.45, "-1": 4.1, "-2": 5.05, "-3": null, "-4": 7.16}, "formation_energy_with_fermi_level_in_mid_gap_eV": null, "growth_for_these_energies": {"favours_the_defect": "most", "chemical_potentials_from_elements_at_0_K_eV": {"W": -1.84}, "in_equilibrium_with": ["the phases into which the crystal would decompose, in its place", "elemental Se", "solid W₃MoSe₈ from the Materials Project", "solid WMoSe₄ from the Materials Project"]}, "opposite_growth": {"chemical_potentials_from_elements_at_0_K_eV": {"W": 0.0}, "in_equilibrium_with": ["the phases into which the crystal would decompose, in its place", "elemental W"], "adds_to_formation_energy_eV": 1.84}, "unpaired_electrons": {"0": null, "-1": null, "-2": null, "-3": 1, "-4": 0}, "capture_of_a_carrier": {"charge_before": 0, "captures": "electron", "zero_phonon_line_eV": 0.88, "relaxation_energy_eV": 0.06, "mean_phonon_energy_meV": null, "huang_rhys_factor": null, "classical_barrier_to_nonradiative_capture_eV": null, "emission_peak_if_radiative_eV": 0.82, "emission_width_at_300_K_eV": 0.13}}, "ground_state": {"method": "r²SCAN+rVV10", "program": "our DFT code", "energy_above_hull_meV_per_atom": 11, "magnetic_order": "none"}, "notes_on_the_results": {"notes": ["Aligned by the mean electrostatic potential, HSE06's valence-band top lies 0.20 eV below r²SCAN+rVV10's, and its conduction-band bottom 0.21 eV above r²SCAN+rVV10's, whose gap is 1.13 eV with the supercell's settings. These values leave out spin–orbit coupling, which narrows the ground state's gap by 0.08 eV. Unless it is said below, a deep level stays put while those edges move, so its depth changes by that edge's shift.", "No positive state was found to be stable in the gap (though the crossing (+1/0) lies only 0.04 eV inside the valence band). At a charge of −4 the electron has a wide orbital made of the band's own states, so that electron's energy is counted from the conduction-band bottom, and moves with it from r²SCAN to HSE06.", "At a charge of −4, its 6 nearest Se (at first 2.53 Å away) move by up to 0.1 Å outwards and 0.1 Å inwards. At a charge of −2, its 6 nearest Se (at first 2.53 Å away) move by up to 0.1 Å outwards and 0.4 Å inwards. At a charge of −1, with one unpaired electron and 46% of the atoms' spin on two Se, its 6 nearest Se (at first 2.53 Å away) move by up to 0.1 Å outwards and 0.3 Å inwards. At a charge of 0, with two unpaired electrons and 72% of the atoms' spin on three Se and two W, its 6 nearest Se (at first 2.53 Å away) move by up to 0.2 Å outwards and 0.3 Å inwards.", "These energies put the crystal 9 meV per atom above its competing phases of other formulas, which is within the functional's error, so it is taken as level with them, which narrows the chemical potentials' range or fixes them.", "At a charge of 0 the defect can capture an electron from the conduction-band bottom, which frees 0.88 eV. The atoms then move, by 5.0 amu^½ Å in mass-weighted distance, and give 0.06 eV to phonons, so the emission peaks at 0.82 eV. They relax too little within the cell for the phonons' energy to be told from noise, but by a classical estimate the band is 0.13 eV wide at half its height at 300 K. As it came, that energy is 18 meV, for a Huang–Rhys factor of 3.6, which is only for information. The two states' parabolas cross 2.7 eV up, which is the classical barrier to capture without light. Any error in HSE06's gap passes into these energies. With so little relaxation the barrier can't be told from noise either. In our tests in GaN, this method's emission peaks were 0.15 to 0.9 eV too low.", "At a charge of −2 or above, the vacancy's holes can bond the anions around it in many ways. So further starting structures brought those anions together, or moved one towards the empty site. The most promising new structures, if any, were also relaxed in r²SCAN+rVV10, and count where it finds them clearly lower. A still lower one isn't ruled out. The spin isn't settled, since with no unpaired electrons the charge of 0 lies only about 0.07 eV higher than with two; and with three unpaired electrons the charge of −1 lies only about 0.01 eV higher than with one; and with two unpaired electrons the charge of −2 lies only about 0.06 eV higher than with none. Not every starting structure settled in the search for a distortion that traps a hole at a charge of −4, so a lower state at a charge of −3 may have been missed.", "These further numbers aren't settled. A state at a charge of +2 isn't counted, since a carrier is too loosely held for this method to be trusted on its energy. If it is counted, then by r²SCAN+rVV10's own states, at +2, +1, 0, −1, −2, −3 and −4, (+2/0) lies 0.09 eV above the valence-band top. A carrier in a wide orbital is counted from its band edge there, and moves with it from r²SCAN to HSE06. The energy of so spread a hole depends on the cell. At its one k-point, the perfect crystal's highest filled level lies 0.18 eV below the valence-band top.", "The charge −3 may be stable, since it gives way only to a state with a further electron in a wide orbital, which so small a cell favours. So its energy and levels aren't settled. That charge may be the lowest in mid-gap, so the energy there isn't settled.", "These numbers aren't settled, and are only for information. The charges that came out stable are 0, −1, −2 and −4. With the Fermi level at the valence-band top, the formation energy came out at 6.24 eV at a charge of −3. Counted from the valence-band top, the runs put the level (−2/−4) at 1.05 eV. In mid-gap the formation energy came out at 3.34 eV.", "At a charge of +1, where it isn't stable, the last carriers may be the band's own, which only so small a cell holds near the defect. Its structure at a charge of −3 isn't described here, and may differ by bonds that are broken or made. Each charge's spin was chosen at a k-point that splits degenerate levels, and in PBEsol unless another came close there, so a higher one may be the true one.", "The remaining notes are on the crystal's structure and ground state.", "The crystal lies 11 meV per atom above another structure of this formula, one from our own calculations in space group Cmcm."], "on_the_method": {"known_error": "This sort of defect wasn't checked systematically, but donors' levels deeper than 0.1 eV were 0.4 eV from measured ones on average, and anion vacancies' 0.6 eV; formation energies were 0.5 eV off for Schottky and Frenkel pairs, nearly all in halides, and a like calculation of neutral oxygen vacancies was 0.8 eV off."}}, "run_times": {"this_property": ["Our DFT code, r²SCAN single point, 2 runs (9 atoms): 13 s (98 k-points) and 17 s (242 k-points) on 4 vCPUs (AMD EPYC).", "Our DFT code, r²SCAN single point with band energies, 2 runs (9 atoms, 98 k-points): 18 s (bands at 23 k-points) and 23 s (bands at 47 k-points) on 4 vCPUs (AMD EPYC).", "Our DFT code, HSE06 single point with band energies (9 atoms, 128 k-points, bands at 3 k-points): 95 s on 16 vCPUs (Intel Xeon).", "Our DFT code, r²SCAN single point with band energies (9 atoms, 162 k-points, bands at 4 k-points): 18 s on 4 vCPUs (Intel Xeon).", "Our DFT code, r²SCAN DFPT Γ-point phonons, permittivity and Born charges with their ground state (9 atoms, 200 k-points, further k-points of its own for the field's response): 99 s on 16 vCPUs (Intel Xeon).", "pydefect, finite-size charge corrections, 43 runs: 2 to 5 s each on 4 vCPUs, summing to 2.1 min.", "Its runs, timed or not, include those on the perfect crystal, and any on an element, but not those behind its hull of competing phases."]}}